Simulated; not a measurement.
{"formula": "BaGeTeO6", "space_group": "P-31c", "property": "band gap under pressure", "method": {"name": "r²SCAN, from cells of slightly less and more volume with the shape and atoms relaxed, at 0 K", "program": "dft", "known_error": "In our tests of r²SCAN on nine mostly stiff crystals without moments, the gap's dE/d ln V was on average 1.0 eV from the measured one and its dE/dP 7 meV per GPa, though a soft crystal's error per GPa can be many times that."}, "notes": ["The slopes leave out spin–orbit coupling, which can change them.", "The remaining notes are on the crystal's structure and ground state.", "The gap in r²SCAN is typically 20 to 30% too narrow, by our tests."], "structure": {"cell": {"a": 5.11, "c": 11.698}, "sites": [["Ba", "2b", 0, 0, 0], ["Ge", "2c", "1/3", "2/3", 0.25], ["Te", "2d", "2/3", "1/3", 0.25], ["O", "12i", 0.0039, 0.3886, 0.1572]], "relaxed_in": "r²SCAN", "starting_structure": "a calculated one from the Alexandria database"}, "values": {"gap_slope_with_pressure_meV_per_GPa": 53.2, "gap_slope_with_log_volume_eV": -5.32, "least_direct_gap_slope_with_log_volume_eV": -5.64, "hydrostatic_bulk_modulus_GPa": 100}, "ground_state": {"method": "r²SCAN", "program": "dft", "energy_above_hull_meV_per_atom": 0, "band_gap_eV": 3.95, "band_gap_with_spin_orbit_eV": 3.95, "magnetic_order": "none"}, "notes_on_the_results": {"notes": ["With 2% less and more volume (steps of 0.02 in ln V), and the shape and atoms relaxed, the pressure changes by +2.10 and −1.91 GPa, which is a bulk modulus of 100 GPa. Each 1% of volume changes a by 0.21% and c by 0.58%.", "The r²SCAN gap changes by +106 meV when squeezed and by −107 meV when stretched, so dE/d ln V is −5.32 eV and dE/dP is 53.2 meV per GPa.", "The least direct gap changes by +113 meV when squeezed and by −113 meV when stretched, so its dE/d ln V is −5.64 eV and its dE/dP is 56.3 meV per GPa."]}, "run_times": {"this_property": ["r²SCAN relaxation in a fixed cell, 5 runs (18 atoms, 256 k-points): from 6 s (1 step) to 26 s (4 steps) on 16 vCPUs, summing to 68 s.", "r²SCAN single point with band energies, 3 runs (18 atoms, 48 k-points): from 11 s (bands at 30 k-points) to 24 s (bands at 32 k-points) on 4 vCPUs, summing to 46 s.", "Together these used 21 vCPU-minutes."]}}